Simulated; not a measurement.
{"formula": "RbLaF4", "space_group": "P4/mmm", "property": "refractive index and optical absorption", "method": {"name": "r²SCAN by independent particles, moved to HSE06's gap, without excitons, local fields, phonons or spin–orbit coupling", "program": "dft", "known_error": "In our tests on 54 crystals with direct gaps over 1.2 eV, it missed the refractive index measured below the gap by 3% on average, while Abbe numbers were about a quarter too high, and absorption near the edge was often only half the measured."}, "notes": ["r²SCAN misplaces the f levels of La, so the transitions from or to them are unreliable.", "The onsets rest on HSE06's gap, which is too narrow in such halides, and leave out excitons, which lower a real edge and so take back part of that error. In our tests on five, that gap lay from 1.5 eV under the measured edge of absorption to 0.3 above it.", "The remaining notes are on the crystal's structure and ground state.", "The gap of a halide in r²SCAN is typically 25 to 35% too narrow, by our tests."], "values": {"refractive_index_at_long_wavelengths": 1.48, "electronic_permittivity": 2.2, "refractive_index_at_589_nm": 1.49, "refractive_index_at_589_nm_by_polarisation": {"across c": 1.49, "along c": 1.48}, "birefringence_at_long_wavelengths": 0.01, "birefringence_at_589_nm": 0.01, "abbe_number": 95, "onset_of_direct_absorption_at_1_per_μm_eV": 9.32, "onset_above_band_gap_eV": 0.76, "onset_of_direct_absorption_at_10_per_μm_eV": 9.41, "direct_absorption_at_589_nm_per_μm": 0, "efficiency_of_an_ideal_solar_cell_0.5_μm_thick_by_direct_absorption_percent": 0.0}, "structure": {"cell": {"a": 4.097, "c": 6.542}, "sites": [["Rb", "1a", 0, 0, 0], ["La", "1d", 0.5, 0.5, 0.5], ["F", "4i", 0, 0.5, 0.2962]], "relaxed_in": "r²SCAN", "starting_structure": "a calculated one from the Alexandria database"}, "ground_state": {"method": "r²SCAN", "program": "dft", "energy_above_hull_meV_per_atom": 24, "magnetic_order": "none"}, "notes_on_the_results": {"notes": ["Every transition is moved up by 1.88 eV, which makes the least direct gap 8.94 eV, as in HSE06. The band gap in HSE06 is 8.56 eV, and without phonons nothing is absorbed between the two.", "The transition across r²SCAN's least direct gap, at A, is forbidden or nearly so: its Kane energy 2|p|²/m is under 0.01 eV. The first transition at that point whose mean Kane energy is 1 eV or more lies 2.58 eV higher.", "Direct absorption that is under 1 per μm, but can still matter in a thick piece, begins at the least direct gap of 8.94 eV.", "The polarisations' onsets lie close together: their spread, from where one reaches 1 per μm to where all do, is 0.04 eV.", "Up to 16 eV, the mean ε₂, smoothed by 0.1 eV, has peaks of 1.4 at 9.7 eV, 1.9 at 11.5 eV, 3.0 at 12.8 eV and 2.8 at 13.4 eV.", "The remaining notes are on the crystal's structure and ground state.", "The crystal lies 24 meV per atom above another structure of this formula, a measured one (COD 4328355) in space group Pnma."]}, "run_times": {"this_property": ["HSE06 single point with band energies (6 atoms, 75 k-points, bands at 6 k-points): 7 s on 16 vCPUs (Intel Xeon).", "r²SCAN single point with independent-particle optics (6 atoms, 150 k-points, 75-point k-mesh for the optics, 62 bands, k·p interpolation between the k-points): 13 s on 4 vCPUs (Intel Xeon).", "r²SCAN single point with independent-particle optics (6 atoms, 150 k-points, 1 k-point for the optics, 29 empty bands): 5 s on 4 vCPUs (Intel Xeon).", "Together these used 3.1 vCPU-minutes."]}}